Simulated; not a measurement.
{"fragment": "SiCl2N(CH3)2", "formula": "SiC2H6NCl2", "face": "TiSi(210)", "about": "Part of a network of reactions for the thermal atomic layer deposition of TiSi on itself. The slab was cut from the crystal at rev-vdW-DF2's lattice (a = 6.520, b = 3.632, c = 4.994 Å), and is 8.2 Å thick, with its lowest 56% of atoms held and Si outermost. In rev-vdW-DF2 it had the lowest surface energy of 38 endings of 9 low-index faces that aren't polar, each in its smallest cell, at chemical potentials midway between those of the film's equilibria with its two neighbouring solids. In rev-vdW-DF2's tests of this slab with Cl, CO and an adatom, a finer k-mesh than the energies' moved an energy of adsorption by up to 0.005 eV (0.3%), a wider cell (where the site was the same) by 0.006 eV (0.4%), and more held layers by 0.03 eV (1.6%), where the percentages are of those energies' mean size.", "method": "Plane-wave PAW DFT. rev-vdW-DF2 made the structures and vibrations, from starts that learned potentials proposed, and r²SCAN+rVV10, optB88-vdW and RPBE are single points on those structures. optB88-vdW is close kin to rev-vdW-DF2, so their agreement shows little, and RPBE has no dispersion, so it binds large fragments too weakly. A star marks what is adsorbed. Each fragment is alone in its cell on a clean face, where a film that grows is crowded and rough. Energies are electronic, with no zero-point energy unless they say so. The slab is Ti32Si32, with its lowest 36 atoms held, in a cell of 0.97 nm² by 27.5 Å, with a dipole correction. Its k-mesh is 2×2 shifted for structures and 3×3 shifted for energies, which are extrapolated from a Gaussian smearing of 0.2 eV. Each energy had a search for lower electronic states. rev-vdW-DF2's also tested for a magnet, and the other methods have spin only where it found one. Free molecules and solids were relaxed in rev-vdW-DF2 too, in cells and meshes of their own, and each method has one cutoff for them and the slab. Atoms count as bonded within 1.22 times the sum of their covalent radii plus 0.1 Å, and hollows of different stacking aren't told apart. Wavenumbers are with the slab held still, so by the reduced mass the stretch of a bond to one of its atoms is too low, by up to about half where that atom is much the lighter.", "search": "The learned potential PET-MAD relaxed 112 starts, which were made by docking it at random sites. It then tried 96 changes to the lowest. Another learned potential relaxed 144 more starts. DFT relaxed 4 of the proposed structures.", "known_errors": ["Against 9 binding energies of H, O and small molecules on Ru, Rh and Ir, derived from measurements, the mean absolute error was 0.33 eV (29% of the mean size) in rev-vdW-DF2, 0.49 (43%) in r²SCAN+rVV10, 0.33 (29%) in optB88-vdW and 0.29 (25%) in RPBE. In rev-vdW-DF2, all of them were too strong. RPBE's error is mostly that of NH₃ and two alkanes, which it binds too weakly or not at all. In rev-vdW-DF2, 7 differences between them of over 0.2 eV (0.61 on average) were 25% off, and 100% had the right sign. So rev-vdW-DF2 missed our pass mark (0.2 eV and 25%, with differences under 50% off and 85% right in sign). Trends between faces are barely tested. No measured case had a halogen, a precursor or a large ligand, or was on Mo or a compound.", "A random 75 early fragments were searched again, about three times as hard and from another seed. In rev-vdW-DF2 that found a state over 0.1 eV lower (3% of a mean formation energy) in 6 of them, by at most 0.8 eV. The larger ones among them had had about 50 to 65 starts on PET-MAD, where later ones have 112."], "first_starts_that_became_something_else_on_PET-MAD": {"SiClN(CH3)2* + Cl*": 10}, "formation_energy_eV": {"reaction": "2 CH4(g) + NH3(g) + SiH4(g) + 2 HCl(g) → SiCl2N(CH3)2* + 5.5 H2(g)", "rev-vdW-DF2": -2.01, "r²SCAN+rVV10": -1.77, "optB88-vdW": -2.13, "RPBE": 0.2, "range": "2.33 eV, 153% of their mean size (0.36 eV without RPBE)", "signs": "differ, but only by RPBE's"}, "in_rev-vdW-DF2": {"bonded": "N to 1 Ti; Si to 2 Ti; Cl to 1 Ti", "bonds_to_the_slab_Å": {"N5–Ti(s)": [2.28], "Si10–Ti(s)": [2.51, 2.98], "Cl12–Ti(s)": [2.6]}, "own_bonds_Å": {"C1–N5": 1.49, "N5–C6": 1.49, "N5–Si10": 1.87, "Si10–Cl11": 2.12, "Si10–Cl12": 2.33}, "bader_charge_e": -0.7, "bader_charges_e": {"C1": 0.28, "N5": -1.39, "C6": 0.29, "Si10": 1.46, "Cl11": -0.74, "Cl12": -0.7}, "work_function_eV": {"clean": 4.59, "with_it": 4.55}, "d_band_centre_of_the_bonded_atoms_when_clean_eV": 1.03, "largest_move_of_a_slab_atom_Å": 0.26, "wavenumbers_cm-1": "54 67 84 93 148 157 172 179 198 207 240 265 307 333 386 435 484 539 884 996 1073 1085 1132 1199 1385 1413 1422 1427 1441 1445 2911 2919 2979 2983 3022 3040", "poses_and_their_eV_above_it_on_the_structures_mesh": [["N to 1 Ti; Si to 2 Ti; Cl to 1 Ti", 0.0], ["Si to 1 Ti; Cl to 1 Ti (×2)", 0.12], ["N to 1 Ti; Si to 2 Ti; Cl to 1 Ti", 0.12], ["Si to 1 Ti; Cl to 1 Ti (×2)", 0.23]], "structure_Å": "C1 0.00 0.00 2.85; H2 0.78 0.70 2.54; H3 -0.98 0.49 2.75; H4 0.16 -0.27 3.90; N5 0.01 -1.22 1.99; C6 -0.96 -2.17 2.60; H7 -1.94 -1.67 2.68; H8 -0.63 -2.47 3.61; H9 -1.07 -3.07 1.98; Si10 1.70 -1.88 1.56; Cl11 2.89 -1.23 3.18; Cl12 1.54 -4.10 2.23; Ti(s) -0.36 -0.56 -0.16; Ti(s) 2.46 -1.78 -0.83; Ti(s) 1.86 -4.90 -0.22"}, "run_times": ["a search for a fragment's poses with the learned potential PET-MAD (76 atoms): 428 s on 16 vCPUs (AMD EPYC).", "relaxations with a learned potential, and not DFT (76 atoms): 25 s on one shared H100.", "rev-vdW-DF2 relaxation of a slab, 5 runs (64 to 76 atoms): 52 to 463 s each on 16 vCPUs (Intel Xeon).", "rev-vdW-DF2 single point on a slab, with a search for lower electronic states, 3 runs (64 to 76 atoms): 33 to 312 s each on 16 vCPUs (AMD EPYC, Intel Xeon).", "r²SCAN+rVV10 single point on a slab, with a search for lower electronic states, 2 runs (64 to 76 atoms): 89 to 394 s each on 16 vCPUs (AMD EPYC, Intel Xeon).", "optB88-vdW single point on a slab, with a search for lower electronic states, 2 runs (64 to 76 atoms): 37 to 43 s each on 16 vCPUs (AMD EPYC, Intel Xeon).", "RPBE single point on a slab, with a search for lower electronic states, 2 runs (64 to 76 atoms): 33 to 90 s each on 16 vCPUs (AMD EPYC, Intel Xeon).", "rev-vdW-DF2 force constants of an adsorbate by finite differences in the DFT code, 2 runs (76 atoms): 421 to 507 s each on 16 vCPUs (AMD EPYC)."]}